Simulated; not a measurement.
{"formula": "Nb3Se5Cl7", "space_group": "P2_1/m", "property": "each d shell's own U and V, and the gap and moments with them", "method": {"name": "linear response for U and V in r²SCAN, starting from the crystal as relaxed in r²SCAN+rVV10", "program": "dft", "settings": {"element": "Nb"}, "run_in": "r²SCAN+U+V", "as_run": ["The DFT code calculated U and V by linear response in r²SCAN, without spin and with no atom moved, and repeated that until they were self-consistent."], "by_quantity": ["band gap: r²SCAN with its own U and V"], "in_general": "U, the repulsion within a d shell, and V, that with the ligands' p shells, come from their occupations' response to shifted levels, self-consistently in r²SCAN, on the ground state's structure and magnetic order. A U belongs to its functional and orbitals, here the 2+ ions'. Gaps missed measured ones by 0.4 eV on average in chlorides, bromides and chalcogenides, and 1 in oxides. MnF₂'s is over 3 eV too narrow. The DFT code calculates the states, their responses and each U and V. Our own scripts take means, gaps and orbitals' shares from its outputs, and the middle of any V that it gives only as a range.", "caveats": ["U and V are calculated, but the orbitals on which they act were chosen here partly for giving gaps nearer to some measured ones, perhaps including this crystal's."]}, "notes": ["The DFT code calculated U and V by linear response in r²SCAN, without spin and with no atom moved, and repeated that until they were self-consistent."], "structure": {"cell": {"a": 7.62, "b": 12.661, "c": 8.093, "beta": 106.88}, "sites": [["Nb", "2e", 0.0958, 0.25, 0.018], ["Nb", "4f", 0.4769, 0.1096, 0.4405], ["Se", "2e", 0.0719, 0.25, 0.7322], ["Se", "4f", 0.2112, 0.5298, 0.3728], ["Se", "4f", 0.3131, 0.026, 0.6548], ["Cl", "2e", 0.2103, 0.25, 0.3713], ["Cl", "2e", 0.5547, 0.25, 0.6833], ["Cl", "2e", 0.6754, 0.25, 0.3525], ["Cl", "4f", 0.1078, 0.6171, 0.9613], ["Cl", "4f", 0.3526, 0.1169, 0.0984]], "relaxed_in": "r²SCAN+rVV10", "starting_structure": "a measured one from the Crystallography Open Database"}, "values": {"mean_U_by_linear_response_in_r²SCAN_in_eV": 3.3, "mean_V_to_the_ligands_by_linear_response_in_r²SCAN_in_eV": 0.3, "band_gap_by_r²SCAN+U+V_in_eV": 2.12, "band_gap_by_r²SCAN+U_with_its_own_U_and_no_V_in_eV": 2.04, "largest_moment_of_an_atom_by_r²SCAN+U+V_in_μB": 0}, "notes_on_the_results": {"notes": ["U: Nb1 3.21 and Nb2 3.35 eV. V: Nb–Cl 0.48 eV at 2.33 Å and 0.33 eV at 2.74 Å, with 0.32 to 0.44 eV at lengths between; Nb–Se 0.35 eV at 2.27 Å and 0.16 eV at 2.63 Å, with 0.13 to 0.18 eV at lengths between.", "Raising the d levels of one Nb atom drives electrons out of its shell at 0.726 per eV with the potential held, and at 0.201 once the other electrons have responded, on average over the Nb atoms. U is roughly the difference of those two rates' reciprocals.", "Occupations of the natural d orbitals, out of 1: Nb1, 3.21 electrons, 0.42, 0.35 × 2, 0.32, 0.17 of each spin; Nb2, 3.48 electrons, 0.57, 0.41, 0.30, 0.26, 0.20 of each spin.", "Band gap: U and V give 2.12 eV, the same U alone gives 2.04 eV, and plain r²SCAN gives 1.25 eV.", "Within 0.3 eV of the k-mesh's band edges, the valence band is 71% Nb d, 18% Se p and 9% Cl p, and the conduction band 54% Nb d, 36% Se p and 5% Cl p. Here d is counted on the 2+ ions' orbitals."]}, "run_times": {"this_calculation": ["r²SCAN+U+V self-consistent Hubbard parameters by DFPT with ground states and bands (30 atoms, 3 k-points, 3-point q-mesh): 11 min on 60 vCPUs (AMD EPYC)."]}}